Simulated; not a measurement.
{"formula": "C18H15NO3", "space_group": "P-1", "property": "Bader charges", "method": {"name": "r²SCAN+rVV10, with Bader's analysis of the density", "program": "our DFT code", "known_error": "In our tests on over 100 crystals, our DFT code's and VASP's mean charges of an element differed by 0.01 e in the median, and by about 0.3 e at most, in perchlorates, where our DFT code's match a calculation with all the electrons."}, "notes": ["Sites are numbered by element in the order of the structure's list, and are given only where an element's atoms differ by 0.05 e or more.", "A Bader charge is not an oxidation state: in a salt it's usually smaller, and in an alloy it also counts how the atoms share the space.", "Our own script averages the atoms' charges, and gives any maximum of the density on a bond between two like atoms of a non-metal or metalloid to those atoms.", "The remaining notes are on the crystal's structure and ground state.", "In a crystal of molecules, the gap in r²SCAN+rVV10 was typically 35 to 45% narrower than by G₀W₀ in our tests."], "values": {"mean_charges_e": {"C": 0.19, "H": 0.1, "O": -1.21, "N": -1.31}, "charges_of_unlike_sites_e": {"C1": -0.04, "C2": 0.36, "C3": -0.03, "C4": -0.06, "C5": -0.04, "C6": 0.62, "C7": -0.03, "C8": -0.06, "C9": 0.93, "C10": -0.02, "C11": -0.05, "C12": -0.02, "C13": -0.01, "C14": -0.02, "C15": 1.49, "C16": 0.47, "C17": -0.04, "C18": -0.01, "H1": 0.53, "H2": 0.04, "H3": 0.07, "H4": 0.06, "H5": 0.04, "H6": 0.08, "H7": 0.03, "H8": 0.09, "H9": 0.1, "H10": 0.07, "H11": 0.12, "H12": 0.11, "H13": 0.05, "H14": 0.07, "H15": 0.04, "O1": -1.21, "O2": -1.24, "O3": -1.17}, "mean_basin_volumes_Å3": {"C": 10.1, "H": 6.1, "O": 16.2, "N": 12.9}}, "structure": {"cell": {"a": 8.133, "b": 9.344, "c": 9.897, "alpha": 81.45, "beta": 85.16, "gamma": 65.93}, "sites": [["C", "2i", 0.0186, 0.1434, 0.1163], ["C", "2i", 0.0189, 0.4487, 0.8171], ["C", "2i", 0.0456, 0.6463, 0.072], ["C", "2i", 0.0775, 0.2312, 0.0133], ["C", "2i", 0.1647, 0.8207, 0.8633], ["C", "2i", 0.1819, 0.3954, 0.5948], ["C", "2i", 0.2089, 0.5448, 0.5846], ["C", "2i", 0.2287, 0.6133, 0.0533], ["C", "2i", 0.2197, 0.1433, 0.5125], ["C", "2i", 0.2523, 0.2858, 0.4962], ["C", "2i", 0.2879, 0.6992, 0.9484], ["C", "2i", 0.2796, 0.8934, 0.4167], ["C", "2i", 0.3036, 0.0342, 0.4106], ["C", "2i", 0.3593, 0.7928, 0.3187], ["C", "2i", 0.3637, 0.3161, 0.3842], ["C", "2i", 0.4093, 0.0706, 0.3044], ["C", "2i", 0.4656, 0.8317, 0.2135], ["C", "2i", 0.4917, 0.9703, 0.2055], ["H", "2i", 0.0746, 0.2553, 0.6991], ["H", "2i", 0.091, 0.4377, 0.214], ["H", "2i", 0.1146, 0.0472, 0.1812], ["H", "2i", 0.1254, 0.4741, 0.8549], ["H", "2i", 0.1349, 0.6154, 0.665], ["H", "2i", 0.1653, 0.6136, 0.4855], ["H", "2i", 0.2204, 0.2056, 1], ["H", "2i", 0.2097, 0.8876, 0.7809], ["H", "2i", 0.1953, 0.8675, 0.499], ["H", "2i", 0.3239, 0.5212, 0.1223], ["H", "2i", 0.3516, 0.5208, 0.5894], ["H", "2i", 0.3412, 0.6837, 0.323], ["H", "2i", 0.4304, 0.6715, 0.932], ["H", "2i", 0.4251, 0.9976, 0.8743], ["H", "2i", 0.472, 0.2479, 0.863], ["O", "2i", 0.1248, 0.1094, 0.6075], ["O", "2i", 0.4027, 0.43, 0.3577], ["O", "2i", 0.4365, 0.2064, 0.2919], ["N", "2i", 0.0884, 0.3608, 0.7001]], "relaxed_in": "r²SCAN+rVV10", "starting_structure": "a measured one from the Crystallography Open Database"}, "ground_state": {"method": "r²SCAN+rVV10", "program": "our DFT code", "energy_above_hull_meV_per_atom": 183, "magnetic_order": "none"}, "run_times": {"this_property": ["Our DFT code, r²SCAN+rVV10 single point with Bader charges (74 atoms, 60 k-points): 57 s on 16 vCPUs (Intel Xeon)."]}}